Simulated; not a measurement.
{"material": "amorphous SiO₂/largely crystalline HfO₂ with an oxide layer of 50% Ge and 50% Tl", "family": "dipole layers between amorphous silica and largely crystalline hafnia", "design": {"dopant": "Tl", "codopant": "Ge", "share": 50}, "added_cations_1e14_per_cm2": {"Ge": 3.63, "Tl": 3.63}, "method": "Learned potentials made this structure. NEP89 quenched the two films, and PET-MAD relaxed them, and then, with every mass set to 25 u, melted the middle of the stack at 5000 K, held it at 3200 K for 4.5 ps, cooled it to 1400 K in 9 ps and then to 100 K, and relaxed it. r²SCAN at 500 eV (PAW, Γ point, dipole correction) then relaxed it for up to 12 steps, towards 0.12 eV/Å. Atoms tagged 0 stayed where the potentials put them, and those tagged 2 moved as one body. The undoped stacks' and crystalline oxides' values were calculated beforehand in the DFT code, with the same PAW files. A threshold shift is the vacuum step of a blank, which is the same stack with a layer of HfO₂, less this stack's.", "check_against_measurements": "This method missed its check: for six elements, differences between mean shifts were 0.32 V off, where 0.25 was allowed and predicting no change gives 0.44. That supports a large change's direction, and not its size. The other quantities are unchecked. No measured shift was compared for Ge. No measured shift was compared for Tl.", "limits": "There is no silicon channel, gate metal or fixed charge, and the layer was put at the interface by hand. The potentials have no explicit long-range electrostatics. PET-MAD's energies favour large dipoles more than r²SCAN's do, so it probably exaggerates differences between layers. The slab's free faces can set its gap. The melt's height is fixed by an assumed volume for each oxide, which the added thickness mostly repeats.", "note": "This is one small glass. Its step scatters from glass to glass by 0.6 to 1.2 V, depending on the layer, so only the mean of many is a prediction. A state's shares are as the DFT code divides it among the atoms, and another division would give other shares.", "zero_of_the_shifts": "The blank only adds HfO₂ to HfO₂, which should shift nothing, yet its vacuum step lies 0.26 ± 0.05 V from that of the stack with no layer, for an unknown cause. So the zero of these shifts is unsure by about that much, and those from the blank were mostly more negative than the measured ones.", "threshold_shift_of_all_cells_V": {"mean": -0.809, "standard_error": 0.084, "cells": 128, "mean_from_the_stack_with_no_layer": -0.544}, "r2SCAN": {"vacuum_step_hafnia_less_silica_eV": -0.323, "slab_gap_eV": 3.878, "highest_filled_state_shares": {"O": 0.77, "Si": 0.02, "Hf": 0.02, "Ge": 0.0, "Tl": 0.18}, "lowest_empty_state_shares": {"O": 0.4, "Si": 0.01, "Hf": 0.15, "Ge": 0.04, "Tl": 0.4}, "threshold_shift_V": -0.943, "largest_force_left_eV_per_angstrom": 0.095, "dopants": {"Ge": {"effective_coordination_number": 3.98, "oxygen_bond_angstrom": 1.748, "share_of_its_oxygens_on_Si": 0.33, "share_of_its_oxygens_on_Hf": 0.6}, "Tl": {"effective_coordination_number": 5.91, "oxygen_bond_angstrom": 2.885, "share_of_its_oxygens_on_Si": 0.57, "share_of_its_oxygens_on_Hf": 0.48}}, "Si_O_Si_bridges": 44, "oxygens_on_one_Si": 8, "O_O_bonds": 0}, "structure_from_the_learned_potentials": {"cell_angstrom": [10.5, 10.5, 29.0], "elements": "O O Si O O O O O O Si Si O Si Si Si O O O Si O O O Si O O O Si Si O O Si O O O Si O Si O O Si O O O O O Si O Si O Si Si O O Si Si Si O O O O O Si O O O O Si Si O O O O Hf O O Hf Hf O O Hf O O O Hf O O O O O O O O O Hf O O O Hf Hf O O Hf O Hf O O Hf O Hf O Hf O O O Hf O Hf Hf O O O O O Hf Hf O Hf Hf Hf Hf O O O O O O Hf O O O O Hf O O O O O O Ge Tl Ge Ge O Tl O Ge O Tl Tl O O O", "tags": "011110111000001011111011111000010110111000100010011000110110111011010101211221211111222112112222112221111222212121111222221121121111112211222222111111111111111111", "positions_angstrom": [[4.499, 5.243, 7.93], [1.588, 2.468, 9.91], [5.098, 4.194, 11.964], [8.23, 8.624, 15.585], [2.216, 7.693, 10.835], [5.368, 9.921, 7.76], [6.049, 4.438, 13.263], [9.224, 1.273, 13.711], [0.167, 6.381, 9.715], [0.792, 3.009, 8.58], [7.914, 2.068, 6.306], [8.447, 5.785, 8.439], [2.76, 0.124, 5.566], [0.438, 2.083, 5.796], [9.056, 6.139, 9.888], [2.792, 8.955, 5.152], [1.211, 5.39, 11.823], [8.455, 7.439, 10.629], [1.571, 6.23, 10.487], [8.636, 4.882, 10.82], [9.006, 9.69, 11.894], [0.823, 3.657, 5.411], [3.669, 8.37, 10.505], [5.926, 0.998, 9.743], [6.82, 8.317, 12.486], [7.718, 2.408, 10.922], [1.011, 2.18, 11.441], [3.788, 9.513, 7.953], [1.086, 4.467, 7.862], [6.609, 2.054, 5.301], [2.963, 7.455, 5.983], [4.621, 7.256, 9.806], [4.731, 3.863, 5.676], [5.169, 2.607, 11.683], [4.342, 5.685, 9.474], [4.02, 1.155, 5.147], [2.137, 4.456, 12.77], [0.122, 9.613, 13.943], [4.365, 8.966, 11.822], [8.201, 5.135, 6.982], [9.337, 1.757, 5.553], [6.716, 5.608, 6.413], [10.141, 2.996, 11.684], [8.079, 3.522, 7.01], [2.84, 0.066, 7.185], [6.01, 0.874, 8.176], [5.338, 4.89, 10.5], [5.057, 2.26, 5.834], [9.622, 5.495, 6.212], [9.004, 3.327, 10.606], [6.33, 1.616, 11.162], [3.342, 8.028, 7.46], [1.396, 0.926, 5.106], [5.08, 5.308, 6.401], [9.932, 0.156, 12.846], [5.743, 4.83, 14.848], [7.493, 1.018, 7.497], [0.692, 0.654, 11.866], [3.666, 4.78, 12.416], [1.676, 6.366, 6.0], [2.761, 5.416, 9.755], [5.689, 9.462, 12.629], [9.736, 3.116, 9.17], [4.261, 6.503, 5.602], [3.43, 9.611, 9.52], [5.819, 3.666, 15.959], [0.707, 5.04, 6.349], [8.383, 8.199, 12.059], [0.707, 1.94, 7.378], [2.01, 2.856, 12.523], [5.08, 1.998, 7.446], [6.356, 0.364, 12.169], [9.216, 4.806, 22.356], [5.53, 7.627, 20.004], [5.727, 10.292, 20.245], [3.964, 2.219, 23.461], [7.464, 2.22, 23.463], [2.494, 6.351, 16.78], [5.713, 6.168, 23.836], [9.31, 8.868, 18.648], [3.114, 7.619, 18.945], [0.395, 7.478, 18.434], [9.103, 7.579, 20.228], [6.852, 7.366, 16.535], [0.46, 8.942, 22.08], [9.217, 3.363, 23.885], [3.964, 8.941, 22.076], [3.779, 9.957, 18.001], [9.502, 1.503, 18.33], [3.968, 6.22, 21.877], [7.418, 2.795, 19.394], [8.082, 4.134, 17.307], [7.458, 8.94, 22.078], [9.208, 10.054, 22.363], [7.462, 6.221, 21.877], [9.209, 0.92, 23.835], [2.184, 5.222, 20.104], [0.199, 6.126, 19.782], [5.712, 10.058, 22.366], [7.468, 3.691, 22.069], [2.213, 3.361, 23.879], [0.654, 0.797, 19.536], [2.477, 1.724, 18.335], [6.151, 3.842, 17.996], [9.046, 4.966, 20.17], [0.464, 6.222, 21.876], [5.716, 4.808, 22.354], [5.712, 0.923, 23.842], [0.461, 7.465, 23.466], [7.645, 9.915, 18.188], [3.962, 7.466, 23.466], [2.242, 10.073, 20.275], [9.208, 8.609, 23.89], [5.917, 4.977, 20.235], [9.271, 3.422, 18.709], [9.298, 10.315, 20.205], [7.261, 6.575, 19.792], [0.462, 2.218, 23.459], [2.212, 6.166, 23.832], [3.966, 3.69, 22.067], [2.212, 0.919, 23.832], [0.46, 0.971, 21.876], [8.16, 7.246, 18.022], [7.378, 0.785, 19.578], [7.458, 7.465, 23.467], [0.309, 4.782, 18.188], [2.067, 3.759, 18.497], [2.212, 10.053, 22.36], [4.058, 9.2, 19.798], [4.191, 5.986, 19.595], [5.971, 5.994, 17.98], [0.707, 2.779, 19.672], [4.053, 4.279, 18.499], [4.244, 0.954, 15.924], [3.97, 0.971, 21.878], [2.212, 8.609, 23.888], [1.841, 8.198, 17.242], [2.692, 9.193, 15.624], [7.459, 0.971, 21.879], [0.464, 3.691, 22.065], [5.709, 8.612, 23.894], [2.216, 4.805, 22.354], [9.212, 6.168, 23.834], [5.715, 3.365, 23.88], [0.411, 7.649, 15.751], [4.262, 5.492, 14.945], [5.486, 1.834, 18.256], [2.346, 3.574, 16.475], [4.355, 9.705, 15.657], [1.029, 1.267, 15.548], [2.735, 5.056, 15.687], [4.003, 1.171, 17.668], [0.585, 9.869, 17.983], [7.547, 0.915, 15.547], [9.211, 7.4, 13.236], [9.699, 8.292, 14.722], [6.864, 5.972, 15.137], [9.092, 4.384, 14.866], [2.22, 7.791, 13.646], [5.17, 9.677, 14.114], [1.693, 4.903, 14.254], [5.332, 8.554, 16.493]]}, "structure_after_r2SCAN": {"cell_angstrom": [10.5, 10.5, 29.0], "elements": "O O Si O O O O O O Si Si O Si Si Si O O O Si O O O Si O O O Si Si O O Si O O O Si O Si O O Si O O O O O Si O Si O Si Si O O Si Si Si O O O O O Si O O O O Si Si O O O O Hf O O Hf Hf O O Hf O O O Hf O O O O O O O O O Hf O O O Hf Hf O O Hf O Hf O O Hf O Hf O Hf O O O Hf O Hf Hf O O O O O Hf Hf O Hf Hf Hf Hf O O O O O O Hf O O O O Hf O O O O O O Ge Tl Ge Ge O Tl O Ge O Tl Tl O O O", "tags": "011110111000001011111011111000010110111000100010011000110110111011010101211221211111222112112222112221111222212121111222221121121111112211222222111111111111111111", "positions_angstrom": [[4.499, 5.243, 7.93], [1.645, 2.505, 9.877], [5.285, 4.172, 11.984], [8.79, 8.508, 15.633], [2.333, 7.668, 10.904], [5.368, 9.921, 7.76], [6.33, 4.4, 13.22], [9.598, 1.163, 13.794], [0.241, 6.294, 9.815], [0.792, 3.009, 8.58], [7.914, 2.068, 6.306], [8.447, 5.785, 8.439], [2.76, 0.124, 5.566], [0.438, 2.083, 5.796], [9.106, 6.111, 9.9], [2.792, 8.955, 5.152], [1.377, 5.42, 11.983], [8.55, 7.425, 10.659], [1.658, 6.206, 10.592], [8.677, 4.85, 10.824], [9.253, 9.64, 11.956], [0.823, 3.657, 5.411], [3.776, 8.338, 10.499], [5.954, 1.013, 9.742], [7.06, 8.319, 12.627], [7.815, 2.36, 10.929], [1.137, 2.2, 11.427], [3.788, 9.513, 7.953], [1.086, 4.467, 7.862], [6.609, 2.054, 5.301], [2.963, 7.455, 5.983], [4.676, 7.211, 9.761], [4.731, 3.863, 5.676], [5.294, 2.578, 11.728], [4.392, 5.634, 9.493], [4.02, 1.155, 5.147], [2.349, 4.444, 12.842], [0.555, 9.487, 13.838], [4.628, 8.915, 11.726], [8.201, 5.135, 6.982], [9.337, 1.757, 5.553], [6.716, 5.608, 6.413], [10.243, 2.983, 11.683], [8.079, 3.522, 7.01], [2.84, 0.066, 7.185], [6.01, 0.874, 8.176], [5.433, 4.843, 10.485], [5.057, 2.26, 5.834], [9.622, 5.495, 6.212], [9.077, 3.302, 10.629], [6.426, 1.58, 11.163], [3.342, 8.028, 7.46], [1.396, 0.926, 5.106], [5.08, 5.308, 6.401], [10.264, 0.072, 12.864], [6.174, 4.766, 14.84], [7.493, 1.018, 7.497], [0.9, 0.652, 11.796], [3.876, 4.772, 12.482], [1.676, 6.366, 6.0], [2.821, 5.366, 9.834], [5.881, 9.427, 12.633], [9.754, 3.1, 9.17], [4.261, 6.503, 5.602], [3.455, 9.576, 9.525], [6.381, 3.634, 15.983], [0.707, 5.04, 6.349], [8.604, 8.162, 12.115], [0.707, 1.94, 7.378], [2.149, 2.879, 12.49], [5.08, 1.998, 7.446], [6.54, 0.314, 12.132], [9.786, 4.856, 22.42], [6.053, 7.609, 20.035], [6.25, 10.277, 20.331], [4.535, 2.27, 23.525], [8.035, 2.27, 23.527], [2.985, 6.226, 16.846], [6.284, 6.219, 23.9], [9.829, 8.937, 18.719], [3.591, 7.612, 18.964], [0.712, 7.378, 18.334], [9.671, 7.649, 20.3], [7.342, 7.291, 16.534], [1.031, 8.993, 22.144], [9.787, 3.414, 23.949], [4.534, 8.992, 22.141], [4.608, 9.964, 18.075], [10.545, 1.71, 17.968], [4.539, 6.27, 21.942], [8.146, 2.771, 19.378], [8.661, 4.286, 17.368], [8.029, 8.991, 22.142], [9.779, 10.105, 22.427], [8.033, 6.272, 21.942], [9.78, 0.97, 23.9], [2.765, 5.237, 20.172], [0.769, 6.157, 19.838], [6.282, 10.109, 22.43], [8.039, 3.742, 22.134], [2.784, 3.412, 23.943], [1.287, 0.823, 19.562], [3.127, 1.683, 18.486], [6.757, 3.872, 18.013], [9.647, 5.016, 20.202], [1.035, 6.273, 21.94], [6.287, 4.858, 22.418], [6.283, 0.974, 23.906], [1.031, 7.516, 23.53], [8.28, 10.153, 18.203], [4.533, 7.516, 23.53], [2.817, 10.082, 20.327], [9.779, 8.66, 23.954], [6.501, 4.996, 20.267], [9.93, 3.447, 18.657], [9.868, 10.476, 20.199], [7.826, 6.604, 19.871], [1.033, 2.269, 23.524], [2.782, 6.217, 23.896], [4.537, 3.741, 22.132], [2.783, 0.97, 23.897], [1.031, 1.022, 21.94], [8.515, 7.443, 18.136], [7.823, 0.829, 19.686], [8.029, 7.516, 23.531], [0.947, 4.793, 18.27], [2.653, 3.713, 18.609], [2.782, 10.104, 22.425], [4.594, 9.162, 19.856], [4.741, 5.975, 19.618], [6.462, 5.975, 17.969], [1.3, 2.786, 19.83], [4.634, 4.244, 18.568], [4.798, 0.984, 16.023], [4.54, 1.022, 21.943], [2.782, 8.659, 23.953], [2.244, 8.035, 17.259], [3.161, 9.184, 15.84], [8.03, 1.022, 21.943], [1.035, 3.742, 22.13], [6.28, 8.663, 23.959], [2.786, 4.856, 22.418], [9.783, 6.219, 23.898], [6.285, 3.416, 23.945], [0.95, 7.519, 15.616], [4.674, 5.361, 14.992], [6.121, 1.871, 18.379], [2.863, 3.452, 16.581], [4.804, 9.732, 15.754], [1.411, 1.184, 15.784], [3.16, 4.923, 15.746], [4.647, 1.183, 17.776], [1.153, 9.779, 18.08], [7.975, 0.732, 15.644], [9.503, 7.32, 13.205], [10.178, 8.166, 14.65], [7.29, 5.917, 15.092], [9.494, 4.215, 14.768], [2.833, 7.767, 13.765], [5.206, 9.684, 14.046], [2.022, 4.797, 14.382], [5.938, 8.57, 16.343]]}, "run_times": ["melt and quench of 2 cells with the learned potential PET-MAD, 64 runs (162 atoms): 2,270 to 5,699 s each on 4 vCPUs (AMD EPYC, Intel Xeon).", "r²SCAN relaxation, 128 runs (162 atoms): 89 to 699 s each on 16 vCPUs (AMD EPYC, Intel Xeon).", "HSE06 single point, 4 runs (162 atoms): 408 to 1,136 s each on 16 vCPUs (AMD EPYC, Intel Xeon)."]}